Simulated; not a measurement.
{"formula": "CaSO4", "space_group": "I4_1/amd", "property": "band gap", "method": {"name": "HSE06, without phonons or spin–orbit coupling, but for the values that name the coupling", "program": "dft"}, "structure": {"origin_choice": 2, "cell": {"a": 6.999, "c": 6.06}, "sites": [["Ca", "4a", 0, 0.75, 0.125], ["S", "4b", 0, 0.25, 0.375], ["O", "16h", 0, 0.0812, 0.2279]], "relaxed_in": "r²SCAN", "starting_structure": "a calculated one from the Alexandria database"}, "values": {"band_gap_eV": 8.03, "gap_type": "direct", "valence_top_at": "Γ", "conduction_bottom_at": "Γ", "least_direct_gap_eV": 8.03, "band_gap_with_spin_orbit_eV": 8.03}, "ground_state": {"method": "r²SCAN", "program": "dft", "energy_above_hull_meV_per_atom": 16, "band_gap_eV": 6.79, "magnetic_order": "none"}, "notes_on_the_results": {"notes": ["Spin–orbit coupling doesn't change the gap in r²SCAN on this structure, and so is taken not to change HSE06's.", "The remaining notes are on the crystal's structure and ground state.", "The crystal lies 16 meV per atom above another structure of this formula, a measured one (COD 9017811) in space group Cmcm."], "on_the_method": {"known_error": "In our tests on 19 crystals other than halides to which it gave over 6 eV, HSE06 missed the measured gap, mostly an edge of absorption, by 0.65 eV on average, and was usually too narrow."}}, "run_times": {"this_property": ["HSE06 single point with band energies (12 atoms, 32 k-points, bands at 1 k-point): 6 s on 16 vCPUs (AMD EPYC).", "r²SCAN+SOC single point with band energies (12 atoms, 4×4×4 k-mesh, with a search for the band edges over many further k-points): 6 s on 16 vCPUs (AMD EPYC).", "Together these used 3.2 vCPU-minutes.", "Of these, the runs added for a study of the band edges with spin–orbit coupling (methods run: r²SCAN+SOC) used 96 vCPU-seconds.", "A calculation may also rest on runs that weren't added for it."]}}